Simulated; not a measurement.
{"material": "amorphous Hf₀.₆Sc₀.₄O₁.₈ on GaN", "family": "amorphous insulators on GaN and silicon carbide", "design": {"channel": "GaN", "host": "Hf", "guest": "Sc", "share": 0.4, "nitrogen": 0}, "what": "one periodic stack of amorphous Hf₀.₆Sc₀.₄O₁.₈ and GaN(0001), with two interfaces", "formula": "Ga120Hf24Sc16H18N120O81", "method": "Quenched from the melt with the learned potential PET-MAD, and partly relaxed in r²SCAN with the channel's inner planes held. The barriers use this stack's line-up, HSE06 edges for the channel, and dielectric-dependent PBE0 edges for the vibrating glass. The channel is two mirrored halves, whose backs are capped with hydrogen and face each other across a gap.", "check_against_measurements": {"summary": "Barriers for holes were compared with 18 photoemission values from three groups, mostly of simple oxides on GaN. A change of insulator within one group's values was 0.63 eV off, against 1.03 eV for predicting no change, but among the metal oxides alone it was hardly better than predicting no change. Barriers for electrons failed the same check (1.6 eV off, no better than no change), and oxynitrides, the interface's own dipole and the other properties are unchecked.", "properties": {"barrier for holes": {"bar": "missed, with an error in a change of 0.63 eV, where 0.5 was allowed and predicting no change gives 1.03", "least_change_taken_as_resolved": "0.65 eV"}}, "failed": {"barrier for electrons": "an error in a change of 1.63 eV, against a bar of 0.50 and 1.60 for predicting no change"}}, "caveats": ["The hybrid's gaps of these glasses can miss those of real films by about 2 eV either way. Silica's is 9.9 eV against a measured 8.9 (Afanas'ev and Stesmans, 2000), and MgO's barriers on GaN are 2.3 eV for holes and 0.1 for electrons, against a measured 1.2 and 2.8 (Supardan and colleagues, 2019)."], "caution": "Some of these results are doubtful; see the notes after them.", "against_photoemission": "This very pair wasn't compared. In the check's HfO₂ on GaN, the barrier for holes is 0.31 eV above the median of 2 series of measurements (whose values span 1.3 eV). This design may miss by another amount.", "quench_ps": 13.8, "barriers_ev": {"electrons": 1.698, "holes": 1.223}, "r2scan_gap_at_one_k_point_ev": 2.387, "largest_force_left_ev_angstrom": 0.072, "structure_from_learned_potential": {"lattice_angstrom": [[9.567, 5.524, 0.0], [-9.567, 5.524, 0.0], [0.0, 0.0, 46.761]], "sites_fractional": [["Ga", 0.0042, 0.4991, 0.6025], ["Ga", 0.1564, 0.8243, 0.6019], ["Ga", 0.9951, 0.9954, 0.6006], ["Ga", 0.1665, 0.3295, 0.6017], ["Ga", 0.3297, 0.6632, 0.5999], ["Ga", 0.3308, 0.1642, 0.6002], ["Ga", 0.4971, 0.4952, 0.5994], ["Ga", 0.6638, 0.8299, 0.6003], ["Ga", 0.4977, 0.9982, 0.5929], ["Ga", 0.6684, 0.3368, 0.5979], ["Ga", 0.8275, 0.6648, 0.6006], ["Ga", 0.8329, 0.1657, 0.6018], ["N", 0.1641, 0.6642, 0.5863], ["N", 0.3274, 0.9943, 0.5874], ["N", 0.1638, 0.1625, 0.5868], ["N", 0.331, 0.4956, 0.5863], ["N", 0.498, 0.8312, 0.5861], ["N", 0.4974, 0.3286, 0.5855], ["N", 0.661, 0.6637, 0.5858], ["N", 0.8295, 0.9982, 0.5867], ["N", 0.6662, 0.1663, 0.5862], ["N", 0.8383, 0.5022, 0.5867], ["N", 0.9947, 0.8311, 0.5861], ["N", 0.9997, 0.3305, 0.5875], ["Ga", 0.1656, 0.666, 0.545], ["Ga", 0.3302, 0.999, 0.5443], ["Ga", 0.1657, 0.1664, 0.545], ["Ga", 0.3327, 0.4987, 0.5448], ["Ga", 0.4999, 0.831, 0.5438], ["Ga", 0.4994, 0.3329, 0.5442], ["Ga", 0.6663, 0.6662, 0.5445], ["Ga", 0.8333, 0.9999, 0.545], ["Ga", 0.6688, 0.1681, 0.5438], ["Ga", 0.8357, 0.5017, 0.5449], ["Ga", 0.999, 0.8332, 0.5448], ["Ga", 0.0005, 0.3335, 0.5454], ["N", 0.0, 0.5, 0.5308], ["N", 0.1667, 0.8333, 0.5308], ["N", 0.0, 0.0, 0.5308], ["N", 0.1667, 0.3333, 0.5308], ["N", 0.3333, 0.6667, 0.5308], ["N", 0.3333, 0.1667, 0.5308], ["N", 0.5, 0.5, 0.5308], ["N", 0.6667, 0.8333, 0.5308], ["N", 0.5, 0.0, 0.5308], ["N", 0.6667, 0.3333, 0.5308], ["N", 0.8333, 0.6667, 0.5308], ["N", 0.8333, 0.1667, 0.5308], ["Ga", 0.0, 0.5, 0.4889], ["Ga", 0.1667, 0.8333, 0.4889], ["Ga", 0.0, 0.0, 0.4889], ["Ga", 0.1667, 0.3333, 0.4889], ["Ga", 0.3333, 0.6667, 0.4889], ["Ga", 0.3333, 0.1667, 0.4889], ["Ga", 0.5, 0.5, 0.4889], ["Ga", 0.6667, 0.8333, 0.4889], ["Ga", 0.5, 0.0, 0.4889], ["Ga", 0.6667, 0.3333, 0.4889], ["Ga", 0.8333, 0.6667, 0.4889], ["Ga", 0.8333, 0.1667, 0.4889], ["N", 0.1667, 0.6667, 0.4752], ["N", 0.3333, 1.0, 0.4752], ["N", 0.1667, 0.1667, 0.4752], ["N", 0.3333, 0.5, 0.4752], ["N", 0.5, 0.8333, 0.4752], ["N", 0.5, 0.3333, 0.4752], ["N", 0.6667, 0.6667, 0.4752], ["N", 0.8333, 1.0, 0.4752], ["N", 0.6667, 0.1667, 0.4752], ["N", 0.8333, 0.5, 0.4752], ["N", 0.0, 0.8333, 0.4752], ["N", 1.0, 0.3333, 0.4752], ["Ga", 0.1667, 0.6667, 0.4334], ["Ga", 0.3333, 1.0, 0.4334], ["Ga", 0.1667, 0.1667, 0.4334], ["Ga", 0.3333, 0.5, 0.4334], ["Ga", 0.5, 0.8333, 0.4334], ["Ga", 0.5, 0.3333, 0.4334], ["Ga", 0.6667, 0.6667, 0.4334], ["Ga", 0.8333, 1.0, 0.4334], ["Ga", 0.6667, 0.1667, 0.4334], ["Ga", 0.8333, 0.5, 0.4334], ["Ga", 0.0, 0.8333, 0.4334], ["Ga", 1.0, 0.3333, 0.4334], ["N", 0.0, 0.5, 0.4197], ["N", 0.1667, 0.8333, 0.4197], ["N", 0.0, 0.0, 0.4197], ["N", 0.1667, 0.3333, 0.4197], ["N", 0.3333, 0.6667, 0.4197], ["N", 0.3333, 0.1667, 0.4197], ["N", 0.5, 0.5, 0.4197], ["N", 0.6667, 0.8333, 0.4197], ["N", 0.5, 0.0, 0.4197], ["N", 0.6667, 0.3333, 0.4197], ["N", 0.8333, 0.6667, 0.4197], ["N", 0.8333, 0.1667, 0.4197], ["Ga", 0.0, 0.5, 0.3779], ["Ga", 0.1667, 0.8333, 0.3779], ["Ga", 0.0, 0.0, 0.3779], ["Ga", 0.1667, 0.3333, 0.3779], ["Ga", 0.3333, 0.6667, 0.3779], ["Ga", 0.3333, 0.1667, 0.3779], ["Ga", 0.5, 0.5, 0.3779], ["Ga", 0.6667, 0.8333, 0.3779], ["Ga", 0.5, 0.0, 0.3779], ["Ga", 0.6667, 0.3333, 0.3779], ["Ga", 0.8333, 0.6667, 0.3779], ["Ga", 0.8333, 0.1667, 0.3779], ["N", 0.1667, 0.6667, 0.3642], ["N", 0.3333, 1.0, 0.3642], ["N", 0.1667, 0.1667, 0.3642], ["N", 0.3333, 0.5, 0.3642], ["N", 0.5, 0.8333, 0.3642], ["N", 0.5, 0.3333, 0.3642], ["N", 0.6667, 0.6667, 0.3642], ["N", 0.8333, 1.0, 0.3642], ["N", 0.6667, 0.1667, 0.3642], ["N", 0.8333, 0.5, 0.3642], ["N", 0.0, 0.8333, 0.3642], ["N", 1.0, 0.3333, 0.3642], ["H", 0.3333, 1.0, 0.3424], ["H", 0.1667, 0.1667, 0.3424], ["H", 0.3333, 0.5, 0.3424], ["H", 0.5, 0.8333, 0.3424], ["H", 0.6667, 0.6667, 0.3424], ["H", 0.6667, 0.1667, 0.3424], ["H", 0.8333, 0.5, 0.3424], ["H", 0.0, 0.8333, 0.3424], ["H", 1.0, 0.3333, 0.3424], ["Ga", 0.0053, 0.5027, 0.0008], ["Ga", 0.1748, 0.8341, 0.9994], ["Ga", 0.0062, 0.0029, 0.0006], ["Ga", 0.1745, 0.3346, 0.0], ["Ga", 0.3369, 0.6658, 0.9999], ["Ga", 0.3375, 0.1652, 0.0002], ["Ga", 0.5044, 0.5027, 0.0018], ["Ga", 0.6741, 0.8353, 0.0009], ["Ga", 0.5064, 0.0025, 0.9984], ["Ga", 0.6719, 0.3317, 0.9999], ["Ga", 0.8385, 0.6674, 0.0016], ["Ga", 0.836, 0.1673, 0.0002], ["N", 0.172, 0.6681, 0.0142], ["N", 0.3396, 0.0002, 0.0136], ["N", 0.1729, 0.1681, 0.0142], ["N", 0.3367, 0.5013, 0.0147], ["N", 0.5043, 0.8346, 0.0122], ["N", 0.5044, 0.3334, 0.0128], ["N", 0.6719, 0.6686, 0.015], ["N", 0.8396, 0.0032, 0.0144], ["N", 0.6698, 0.1655, 0.0141], ["N", 0.8367, 0.4987, 0.0144], ["N", 0.0079, 0.8359, 0.013], ["N", 0.0051, 0.3339, 0.0125], ["Ga", 0.1675, 0.6672, 0.0556], ["Ga", 0.3343, 0.9998, 0.0553], ["Ga", 0.1676, 0.167, 0.0556], ["Ga", 0.3334, 0.5003, 0.0559], ["Ga", 0.5004, 0.8338, 0.0549], ["Ga", 0.5007, 0.333, 0.0552], ["Ga", 0.6674, 0.6672, 0.0561], ["Ga", 0.8343, 0.0006, 0.0557], ["Ga", 0.6667, 0.1661, 0.0555], ["Ga", 0.8335, 0.4995, 0.0558], ["Ga", 0.0016, 0.834, 0.0553], ["Ga", 0.0007, 0.3333, 0.0551], ["N", 0.0, 0.5, 0.0692], ["N", 0.1667, 0.8333, 0.0692], ["N", 0.0, 0.0, 0.0692], ["N", 0.1667, 0.3333, 0.0692], ["N", 0.3333, 0.6667, 0.0692], ["N", 0.3333, 0.1667, 0.0692], ["N", 0.5, 0.5, 0.0692], ["N", 0.6667, 0.8333, 0.0692], ["N", 0.5, 0.0, 0.0692], ["N", 0.6667, 0.3333, 0.0692], ["N", 0.8333, 0.6667, 0.0692], ["N", 0.8333, 0.1667, 0.0692], ["Ga", 0.0, 0.5, 0.1111], ["Ga", 0.1667, 0.8333, 0.1111], ["Ga", 0.0, 0.0, 0.1111], ["Ga", 0.1667, 0.3333, 0.1111], ["Ga", 0.3333, 0.6667, 0.1111], ["Ga", 0.3333, 0.1667, 0.1111], ["Ga", 0.5, 0.5, 0.1111], ["Ga", 0.6667, 0.8333, 0.1111], ["Ga", 0.5, 0.0, 0.1111], ["Ga", 0.6667, 0.3333, 0.1111], ["Ga", 0.8333, 0.6667, 0.1111], ["Ga", 0.8333, 0.1667, 0.1111], ["N", 0.1667, 0.6667, 0.1248], ["N", 0.3333, 1.0, 0.1248], ["N", 0.1667, 0.1667, 0.1248], ["N", 0.3333, 0.5, 0.1248], ["N", 0.5, 0.8333, 0.1248], ["N", 0.5, 0.3333, 0.1248], ["N", 0.6667, 0.6667, 0.1248], ["N", 0.8333, 1.0, 0.1248], ["N", 0.6667, 0.1667, 0.1248], ["N", 0.8333, 0.5, 0.1248], ["N", 0.0, 0.8333, 0.1248], ["N", 1.0, 0.3333, 0.1248], ["Ga", 0.1667, 0.6667, 0.1666], ["Ga", 0.3333, 1.0, 0.1666], ["Ga", 0.1667, 0.1667, 0.1666], ["Ga", 0.3333, 0.5, 0.1666], ["Ga", 0.5, 0.8333, 0.1666], ["Ga", 0.5, 0.3333, 0.1666], ["Ga", 0.6667, 0.6667, 0.1666], ["Ga", 0.8333, 1.0, 0.1666], ["Ga", 0.6667, 0.1667, 0.1666], ["Ga", 0.8333, 0.5, 0.1666], ["Ga", 0.0, 0.8333, 0.1666], ["Ga", 1.0, 0.3333, 0.1666], ["N", 0.0, 0.5, 0.1803], ["N", 0.1667, 0.8333, 0.1803], ["N", 0.0, 0.0, 0.1803], ["N", 0.1667, 0.3333, 0.1803], ["N", 0.3333, 0.6667, 0.1803], ["N", 0.3333, 0.1667, 0.1803], ["N", 0.5, 0.5, 0.1803], ["N", 0.6667, 0.8333, 0.1803], ["N", 0.5, 0.0, 0.1803], ["N", 0.6667, 0.3333, 0.1803], ["N", 0.8333, 0.6667, 0.1803], ["N", 0.8333, 0.1667, 0.1803], ["Ga", 0.0, 0.5, 0.2222], ["Ga", 0.1667, 0.8333, 0.2222], ["Ga", 0.0, 0.0, 0.2222], ["Ga", 0.1667, 0.3333, 0.2222], ["Ga", 0.3333, 0.6667, 0.2222], ["Ga", 0.3333, 0.1667, 0.2222], ["Ga", 0.5, 0.5, 0.2222], ["Ga", 0.6667, 0.8333, 0.2222], ["Ga", 0.5, 0.0, 0.2222], ["Ga", 0.6667, 0.3333, 0.2222], ["Ga", 0.8333, 0.6667, 0.2222], ["Ga", 0.8333, 0.1667, 0.2222], ["N", 0.1667, 0.6667, 0.2359], ["N", 0.3333, 1.0, 0.2359], ["N", 0.1667, 0.1667, 0.2359], ["N", 0.3333, 0.5, 0.2359], ["N", 0.5, 0.8333, 0.2359], ["N", 0.5, 0.3333, 0.2359], ["N", 0.6667, 0.6667, 0.2359], ["N", 0.8333, 1.0, 0.2359], ["N", 0.6667, 0.1667, 0.2359], ["N", 0.8333, 0.5, 0.2359], ["N", 0.0, 0.8333, 0.2359], ["N", 1.0, 0.3333, 0.2359], ["H", 0.3333, 1.0, 0.2577], ["H", 0.1667, 0.1667, 0.2577], ["H", 0.3333, 0.5, 0.2577], ["H", 0.5, 0.8333, 0.2577], ["H", 0.6667, 0.6667, 0.2577], ["H", 0.6667, 0.1667, 0.2577], ["H", 0.8333, 0.5, 0.2577], ["H", 0.0, 0.8333, 0.2577], ["H", 1.0, 0.3333, 0.2577], ["O", 0.8141, 0.1549, 0.6408], ["O", 0.5808, 0.4826, 0.6938], ["O", 0.0391, 0.3982, 0.7524], ["Hf", 0.3805, 0.4362, 0.7159], ["O", 0.9473, 0.7211, 0.861], ["O", 0.3345, 0.5516, 0.7475], ["Sc", 0.9636, 0.7682, 0.664], ["Hf", 0.689, 0.1809, 0.9307], ["O", 0.1105, 0.9433, 0.7475], ["Hf", 0.7997, 0.9955, 0.6644], ["Sc", 0.9461, 0.9261, 0.718], ["O", 0.8308, 0.6554, 0.9627], ["Hf", 0.848, 0.0106, 0.9374], ["Hf", 0.9907, 0.2497, 0.722], ["O", 0.3176, 0.6429, 0.9602], ["O", 0.6609, 0.8543, 0.7761], ["O", 0.1398, 0.6084, 0.8621], ["Hf", 0.9983, 0.843, 0.8961], ["Sc", 0.8432, 0.3576, 0.7705], ["Sc", 0.3274, 0.8928, 0.793], ["O", 0.7989, 0.9525, 0.8214], ["O", 0.2955, 0.232, 0.7457], ["O", 0.6789, 0.0051, 0.6943], ["Hf", 0.0131, 0.3297, 0.8226], ["O", 0.3089, 0.901, 0.8341], ["Hf", 0.6747, 0.5335, 0.8321], ["O", 0.0027, 0.6553, 0.9119], ["O", 0.1762, 0.3674, 0.7029], ["O", 0.9872, 0.0009, 0.6405], ["O", 0.3061, 0.833, 0.9066], ["O", 0.6756, 0.3483, 0.6371], ["Sc", 0.0688, 0.3343, 0.8887], ["O", 0.3388, 0.2394, 0.6927], ["Hf", 0.1895, 0.5687, 0.7754], ["O", 0.6462, 0.3017, 0.7457], ["O", 0.8406, 0.742, 0.7404], ["O", 0.5243, 0.6639, 0.9127], ["O", 0.418, 0.5777, 0.6859], ["O", 0.9745, 0.1, 0.6921], ["O", 0.869, 0.2964, 0.6992], ["O", 0.1556, 0.7379, 0.7742], ["O", 0.7026, 0.0106, 0.9099], ["O", 0.3463, 0.3382, 0.913], ["O", 0.6981, 0.3237, 0.961], ["O", 0.8339, 0.6813, 0.806], ["Sc", 0.8363, 0.5013, 0.9394], ["Sc", 0.5963, 0.7939, 0.821], ["Hf", 0.1884, 0.1752, 0.9352], ["O", 0.8235, 0.8347, 0.912], ["O", 0.3927, 0.746, 0.7912], ["O", 0.9378, 0.3406, 0.8606], ["Sc", 0.6417, 0.8159, 0.887], ["O", 0.1173, 0.9626, 0.6921], ["Hf", 0.5066, 0.3219, 0.6624], ["O", 0.6267, 0.2611, 0.6857], ["O", 0.2134, 0.3375, 0.9612], ["O", 0.7109, 0.8463, 0.9622], ["O", 0.192, 0.5073, 0.9132], ["O", 0.0089, 0.9769, 0.8673], ["O", 0.9786, 0.0823, 0.7499], ["O", 0.8177, 0.1491, 0.9602], ["Hf", 0.8289, 0.0554, 0.7817], ["Hf", 0.3582, 0.5082, 0.9347], ["O", 0.0204, 0.1663, 0.9139], ["O", 0.8208, 0.211, 0.8023], ["Sc", 0.9315, 0.5226, 0.8736], ["O", 0.0013, 0.4798, 0.8009], ["O", 0.057, 0.9255, 0.8012], ["O", 0.3709, 0.0789, 0.7744], ["O", 0.799, 0.6668, 0.6391], ["Hf", 0.6413, 0.1382, 0.7151], ["O", 0.1119, 0.7992, 0.6392], ["Sc", 0.7431, 0.5344, 0.7249], ["O", 0.4322, 0.0264, 0.7182], ["Sc", 0.6818, 0.667, 0.9406], ["O", 0.7024, 0.7327, 0.8517], ["O", 0.0352, 0.1716, 0.8005], ["O", 0.6588, 0.8294, 0.64], ["Sc", 0.5514, 0.3648, 0.8921], ["O", 0.4962, 0.7983, 0.8576], ["O", 0.5147, 0.0273, 0.9585], ["Hf", 0.1693, 0.6592, 0.9353], ["O", 0.1787, 0.3224, 0.6416], ["O", 0.2216, 0.4665, 0.807], ["O", 0.0173, 0.0329, 0.9612], ["O", 0.7267, 0.4435, 0.8623], ["O", 0.5399, 0.4891, 0.7496], ["Sc", 0.5156, 0.6521, 0.768], ["O", 0.1789, 0.0005, 0.9141], ["Hf", 0.968, 0.7401, 0.7715], ["Sc", 0.1529, 0.1463, 0.6635], ["O", 0.6236, 0.3843, 0.8029], ["O", 0.785, 0.1565, 0.7478], ["O", 0.8807, 0.5453, 0.7556], ["O", 0.321, 0.1369, 0.9605], ["O", 0.3226, 0.6508, 0.6379], ["O", 0.2125, 0.834, 0.96], ["Hf", 0.1532, 0.1077, 0.7789], ["O", 0.8359, 0.3544, 0.9114], ["O", 0.3226, 0.2608, 0.802], ["O", 0.8074, 0.8166, 0.6856], ["O", 0.8697, 0.5628, 0.6884], ["O", 0.5109, 0.4806, 0.6387], ["Hf", 0.3524, 0.0041, 0.9338], ["O", 0.5166, 0.5832, 0.8094], ["O", 0.5086, 0.5328, 0.9631], ["O", 0.3363, 0.1724, 0.6399], ["O", 0.5141, 0.168, 0.9104], ["O", 0.0146, 0.5302, 0.9616], ["O", 0.4866, 0.4284, 0.8565], ["Hf", 0.4934, 0.2942, 0.7713], ["Sc", 0.2285, 0.5018, 0.6631], ["Hf", 0.2788, 0.0637, 0.7206], ["O", 0.1673, 0.3248, 0.8539], ["Hf", 0.3086, 0.7834, 0.8645], ["O", 0.6803, 0.5115, 0.9168], ["Sc", 0.6209, 0.6544, 0.6644], ["Hf", 0.914, 0.8616, 0.8342], ["O", 0.0065, 0.4731, 0.6424], ["Hf", 0.8345, 0.3922, 0.6665], ["Hf", 0.3364, 0.4015, 0.8289]]}, "structure_after_r2scan": {"lattice_angstrom": [[9.567, 5.524, 0.0], [-9.567, 5.524, 0.0], [0.0, 0.0, 46.761]], "sites_fractional": [["Ga", 0.0013, 0.4994, 0.6027], ["Ga", 0.1549, 0.8249, 0.6021], ["Ga", 0.9936, 0.9954, 0.6008], ["Ga", 0.1648, 0.3304, 0.6014], ["Ga", 0.3278, 0.6633, 0.5996], ["Ga", 0.3292, 0.165, 0.6004], ["Ga", 0.4957, 0.4965, 0.5993], ["Ga", 0.6623, 0.8309, 0.6002], ["Ga", 0.4968, 0.9987, 0.5933], ["Ga", 0.6664, 0.3373, 0.5983], ["Ga", 0.8255, 0.6656, 0.6007], ["Ga", 0.8317, 0.1659, 0.6011], ["N", 0.1617, 0.6645, 0.5864], ["N", 0.3266, 0.9954, 0.5875], ["N", 0.1621, 0.1628, 0.5869], ["N", 0.3295, 0.4959, 0.5861], ["N", 0.4965, 0.8316, 0.586], ["N", 0.4961, 0.3296, 0.5857], ["N", 0.6595, 0.6647, 0.5857], ["N", 0.8288, 0.9983, 0.5866], ["N", 0.6648, 0.1674, 0.5862], ["N", 0.8361, 0.5026, 0.5869], ["N", 0.9932, 0.8314, 0.5861], ["N", 0.9984, 0.332, 0.5873], ["Ga", 0.1651, 0.666, 0.5451], ["Ga", 0.33, 0.9991, 0.5445], ["Ga", 0.1654, 0.1664, 0.5451], ["Ga", 0.3326, 0.4988, 0.5447], ["Ga", 0.4998, 0.8312, 0.5439], ["Ga", 0.4993, 0.3331, 0.5443], ["Ga", 0.6662, 0.6664, 0.5445], ["Ga", 0.8333, 0.9998, 0.545], ["Ga", 0.6685, 0.1683, 0.5439], ["Ga", 0.8356, 0.5019, 0.5451], ["Ga", 0.9988, 0.8332, 0.545], ["Ga", 0.0005, 0.334, 0.5454], ["N", 0.0, 0.5, 0.5308], ["N", 0.1667, 0.8333, 0.5308], ["N", 0.0, 0.0, 0.5308], ["N", 0.1667, 0.3333, 0.5308], ["N", 0.3333, 0.6667, 0.5308], ["N", 0.3333, 0.1667, 0.5308], ["N", 0.5, 0.5, 0.5308], ["N", 0.6667, 0.8333, 0.5308], ["N", 0.5, 0.0, 0.5308], ["N", 0.6667, 0.3333, 0.5308], ["N", 0.8333, 0.6667, 0.5308], ["N", 0.8333, 0.1667, 0.5308], ["Ga", 0.0, 0.5, 0.4889], ["Ga", 0.1667, 0.8333, 0.4889], ["Ga", 0.0, 0.0, 0.4889], ["Ga", 0.1667, 0.3333, 0.4889], ["Ga", 0.3333, 0.6667, 0.4889], ["Ga", 0.3333, 0.1667, 0.4889], ["Ga", 0.5, 0.5, 0.4889], ["Ga", 0.6667, 0.8333, 0.4889], ["Ga", 0.5, 0.0, 0.4889], ["Ga", 0.6667, 0.3333, 0.4889], ["Ga", 0.8333, 0.6667, 0.4889], ["Ga", 0.8333, 0.1667, 0.4889], ["N", 0.1667, 0.6667, 0.4752], ["N", 0.3333, 1.0, 0.4752], ["N", 0.1667, 0.1667, 0.4752], ["N", 0.3333, 0.5, 0.4752], ["N", 0.5, 0.8333, 0.4752], ["N", 0.5, 0.3333, 0.4752], ["N", 0.6667, 0.6667, 0.4752], ["N", 0.8333, 1.0, 0.4752], ["N", 0.6667, 0.1667, 0.4752], ["N", 0.8333, 0.5, 0.4752], ["N", 0.0, 0.8333, 0.4752], ["N", 1.0, 0.3333, 0.4752], ["Ga", 0.1667, 0.6667, 0.4334], ["Ga", 0.3333, 1.0, 0.4334], ["Ga", 0.1667, 0.1667, 0.4334], ["Ga", 0.3333, 0.5, 0.4334], ["Ga", 0.5, 0.8333, 0.4334], ["Ga", 0.5, 0.3333, 0.4334], ["Ga", 0.6667, 0.6667, 0.4334], ["Ga", 0.8333, 1.0, 0.4334], ["Ga", 0.6667, 0.1667, 0.4334], ["Ga", 0.8333, 0.5, 0.4334], ["Ga", 0.0, 0.8333, 0.4334], ["Ga", 1.0, 0.3333, 0.4334], ["N", 0.0, 0.5, 0.4197], ["N", 0.1667, 0.8333, 0.4197], ["N", 0.0, 0.0, 0.4197], ["N", 0.1667, 0.3333, 0.4197], ["N", 0.3333, 0.6667, 0.4197], ["N", 0.3333, 0.1667, 0.4197], ["N", 0.5, 0.5, 0.4197], ["N", 0.6667, 0.8333, 0.4197], ["N", 0.5, 0.0, 0.4197], ["N", 0.6667, 0.3333, 0.4197], ["N", 0.8333, 0.6667, 0.4197], ["N", 0.8333, 0.1667, 0.4197], ["Ga", 0.0, 0.5, 0.3779], ["Ga", 0.1667, 0.8333, 0.3779], ["Ga", 0.0, 0.0, 0.3779], ["Ga", 0.1667, 0.3333, 0.3779], ["Ga", 0.3333, 0.6667, 0.3779], ["Ga", 0.3333, 0.1667, 0.3779], ["Ga", 0.5, 0.5, 0.3779], ["Ga", 0.6667, 0.8333, 0.3779], ["Ga", 0.5, 0.0, 0.3779], ["Ga", 0.6667, 0.3333, 0.3779], ["Ga", 0.8333, 0.6667, 0.3779], ["Ga", 0.8333, 0.1667, 0.3779], ["N", 0.1667, 0.6667, 0.3642], ["N", 0.3333, 1.0, 0.3642], ["N", 0.1667, 0.1667, 0.3642], ["N", 0.3333, 0.5, 0.3642], ["N", 0.5, 0.8333, 0.3642], ["N", 0.5, 0.3333, 0.3642], ["N", 0.6667, 0.6667, 0.3642], ["N", 0.8333, 1.0, 0.3642], ["N", 0.6667, 0.1667, 0.3642], ["N", 0.8333, 0.5, 0.3642], ["N", 0.0, 0.8333, 0.3642], ["N", 1.0, 0.3333, 0.3642], ["H", 0.3333, 1.0, 0.3424], ["H", 0.1667, 0.1667, 0.3424], ["H", 0.3333, 0.5, 0.3424], ["H", 0.5, 0.8333, 0.3424], ["H", 0.6667, 0.6667, 0.3424], ["H", 0.6667, 0.1667, 0.3424], ["H", 0.8333, 0.5, 0.3424], ["H", 0.0, 0.8333, 0.3424], ["H", 1.0, 0.3333, 0.3424], ["Ga", 0.0042, 0.5044, 0.0004], ["Ga", 0.1742, 0.8356, 0.9993], ["Ga", 0.005, 0.0044, 0.0004], ["Ga", 0.1735, 0.3361, 0.9999], ["Ga", 0.3355, 0.6671, 0.9995], ["Ga", 0.336, 0.1665, 0.9999], ["Ga", 0.5032, 0.5044, 0.0014], ["Ga", 0.6731, 0.8365, 0.0006], ["Ga", 0.5051, 0.004, 0.9982], ["Ga", 0.6711, 0.3332, 0.9998], ["Ga", 0.8372, 0.6685, 0.0013], ["Ga", 0.8345, 0.1682, 0.0001], ["N", 0.1712, 0.6695, 0.014], ["N", 0.3389, 0.0019, 0.0135], ["N", 0.1719, 0.1696, 0.0141], ["N", 0.3358, 0.5029, 0.0145], ["N", 0.5033, 0.8359, 0.0121], ["N", 0.5035, 0.3349, 0.0126], ["N", 0.671, 0.6698, 0.0148], ["N", 0.8386, 0.0044, 0.0142], ["N", 0.6688, 0.1668, 0.014], ["N", 0.8361, 0.5003, 0.0142], ["N", 0.0071, 0.8373, 0.0128], ["N", 0.0041, 0.3354, 0.0123], ["Ga", 0.1674, 0.6673, 0.0555], ["Ga", 0.3343, 0.0001, 0.0552], ["Ga", 0.1675, 0.1672, 0.0555], ["Ga", 0.3333, 0.5005, 0.0557], ["Ga", 0.5002, 0.8339, 0.0547], ["Ga", 0.5005, 0.3333, 0.055], ["Ga", 0.6672, 0.6673, 0.056], ["Ga", 0.8341, 0.0007, 0.0556], ["Ga", 0.6665, 0.1662, 0.0554], ["Ga", 0.8335, 0.4997, 0.0556], ["Ga", 0.0015, 0.8341, 0.0551], ["Ga", 0.0006, 0.3335, 0.0549], ["N", 0.0, 0.5, 0.0692], ["N", 0.1667, 0.8333, 0.0692], ["N", 0.0, 0.0, 0.0692], ["N", 0.1667, 0.3333, 0.0692], ["N", 0.3333, 0.6667, 0.0692], ["N", 0.3333, 0.1667, 0.0692], ["N", 0.5, 0.5, 0.0692], ["N", 0.6667, 0.8333, 0.0692], ["N", 0.5, 0.0, 0.0692], ["N", 0.6667, 0.3333, 0.0692], ["N", 0.8333, 0.6667, 0.0692], ["N", 0.8333, 0.1667, 0.0692], ["Ga", 0.0, 0.5, 0.1111], ["Ga", 0.1667, 0.8333, 0.1111], ["Ga", 0.0, 0.0, 0.1111], ["Ga", 0.1667, 0.3333, 0.1111], ["Ga", 0.3333, 0.6667, 0.1111], ["Ga", 0.3333, 0.1667, 0.1111], ["Ga", 0.5, 0.5, 0.1111], ["Ga", 0.6667, 0.8333, 0.1111], ["Ga", 0.5, 0.0, 0.1111], ["Ga", 0.6667, 0.3333, 0.1111], ["Ga", 0.8333, 0.6667, 0.1111], ["Ga", 0.8333, 0.1667, 0.1111], ["N", 0.1667, 0.6667, 0.1248], ["N", 0.3333, 1.0, 0.1248], ["N", 0.1667, 0.1667, 0.1248], ["N", 0.3333, 0.5, 0.1248], ["N", 0.5, 0.8333, 0.1248], ["N", 0.5, 0.3333, 0.1248], ["N", 0.6667, 0.6667, 0.1248], ["N", 0.8333, 1.0, 0.1248], ["N", 0.6667, 0.1667, 0.1248], ["N", 0.8333, 0.5, 0.1248], ["N", 0.0, 0.8333, 0.1248], ["N", 1.0, 0.3333, 0.1248], ["Ga", 0.1667, 0.6667, 0.1666], ["Ga", 0.3333, 1.0, 0.1666], ["Ga", 0.1667, 0.1667, 0.1666], ["Ga", 0.3333, 0.5, 0.1666], ["Ga", 0.5, 0.8333, 0.1666], ["Ga", 0.5, 0.3333, 0.1666], ["Ga", 0.6667, 0.6667, 0.1666], ["Ga", 0.8333, 1.0, 0.1666], ["Ga", 0.6667, 0.1667, 0.1666], ["Ga", 0.8333, 0.5, 0.1666], ["Ga", 0.0, 0.8333, 0.1666], ["Ga", 1.0, 0.3333, 0.1666], ["N", 0.0, 0.5, 0.1803], ["N", 0.1667, 0.8333, 0.1803], ["N", 0.0, 0.0, 0.1803], ["N", 0.1667, 0.3333, 0.1803], ["N", 0.3333, 0.6667, 0.1803], ["N", 0.3333, 0.1667, 0.1803], ["N", 0.5, 0.5, 0.1803], ["N", 0.6667, 0.8333, 0.1803], ["N", 0.5, 0.0, 0.1803], ["N", 0.6667, 0.3333, 0.1803], ["N", 0.8333, 0.6667, 0.1803], ["N", 0.8333, 0.1667, 0.1803], ["Ga", 0.0, 0.5, 0.2222], ["Ga", 0.1667, 0.8333, 0.2222], ["Ga", 0.0, 0.0, 0.2222], ["Ga", 0.1667, 0.3333, 0.2222], ["Ga", 0.3333, 0.6667, 0.2222], ["Ga", 0.3333, 0.1667, 0.2222], ["Ga", 0.5, 0.5, 0.2222], ["Ga", 0.6667, 0.8333, 0.2222], ["Ga", 0.5, 0.0, 0.2222], ["Ga", 0.6667, 0.3333, 0.2222], ["Ga", 0.8333, 0.6667, 0.2222], ["Ga", 0.8333, 0.1667, 0.2222], ["N", 0.1667, 0.6667, 0.2359], ["N", 0.3333, 1.0, 0.2359], ["N", 0.1667, 0.1667, 0.2359], ["N", 0.3333, 0.5, 0.2359], ["N", 0.5, 0.8333, 0.2359], ["N", 0.5, 0.3333, 0.2359], ["N", 0.6667, 0.6667, 0.2359], ["N", 0.8333, 1.0, 0.2359], ["N", 0.6667, 0.1667, 0.2359], ["N", 0.8333, 0.5, 0.2359], ["N", 0.0, 0.8333, 0.2359], ["N", 1.0, 0.3333, 0.2359], ["H", 0.3333, 1.0, 0.2577], ["H", 0.1667, 0.1667, 0.2577], ["H", 0.3333, 0.5, 0.2577], ["H", 0.5, 0.8333, 0.2577], ["H", 0.6667, 0.6667, 0.2577], ["H", 0.6667, 0.1667, 0.2577], ["H", 0.8333, 0.5, 0.2577], ["H", 0.0, 0.8333, 0.2577], ["H", 1.0, 0.3333, 0.2577], ["O", 0.8108, 0.1518, 0.6398], ["O", 0.5714, 0.4878, 0.6939], ["O", 0.0257, 0.4039, 0.7517], ["Hf", 0.3689, 0.4414, 0.7159], ["O", 0.9362, 0.7227, 0.8608], ["O", 0.3204, 0.5559, 0.7469], ["Sc", 0.9613, 0.7869, 0.6628], ["Hf", 0.6847, 0.1822, 0.9306], ["O", 0.0986, 0.9482, 0.7473], ["Hf", 0.7879, 0.9973, 0.6648], ["Sc", 0.9365, 0.9316, 0.7181], ["O", 0.8257, 0.6556, 0.9625], ["Hf", 0.8444, 0.0125, 0.9374], ["Hf", 0.9792, 0.2544, 0.7218], ["O", 0.3134, 0.6454, 0.9599], ["O", 0.6496, 0.8615, 0.7769], ["O", 0.1324, 0.6154, 0.8613], ["Hf", 0.9933, 0.8459, 0.8958], ["Sc", 0.8302, 0.3624, 0.7704], ["Sc", 0.316, 0.8984, 0.7918], ["O", 0.7934, 0.9589, 0.8216], ["O", 0.2832, 0.2386, 0.7453], ["O", 0.6665, 0.0104, 0.6937], ["Hf", 0.0034, 0.3362, 0.8222], ["O", 0.3004, 0.9061, 0.8332], ["Hf", 0.6633, 0.538, 0.8322], ["O", 0.9969, 0.6575, 0.9116], ["O", 0.1646, 0.3689, 0.7025], ["O", 0.9835, 0.995, 0.6409], ["O", 0.2992, 0.8367, 0.9061], ["O", 0.6701, 0.354, 0.6374], ["Sc", 0.0538, 0.3371, 0.889], ["O", 0.3289, 0.2436, 0.6926], ["Hf", 0.1762, 0.5734, 0.7748], ["O", 0.6333, 0.3061, 0.7458], ["O", 0.8282, 0.749, 0.7409], ["O", 0.5193, 0.6648, 0.9125], ["O", 0.4069, 0.5804, 0.6856], ["O", 0.9638, 0.1035, 0.6919], ["O", 0.8603, 0.3034, 0.6988], ["O", 0.1435, 0.7434, 0.7736], ["O", 0.6988, 0.0135, 0.9098], ["O", 0.3437, 0.3404, 0.9131], ["O", 0.6955, 0.3257, 0.9609], ["O", 0.8241, 0.6868, 0.8062], ["Sc", 0.8326, 0.5025, 0.9391], ["Sc", 0.5905, 0.8007, 0.8216], ["Hf", 0.1836, 0.1779, 0.9348], ["O", 0.8182, 0.8372, 0.9116], ["O", 0.379, 0.7494, 0.7895], ["O", 0.9267, 0.3466, 0.86], ["Sc", 0.6345, 0.8197, 0.8871], ["O", 0.1087, 0.969, 0.6921], ["Hf", 0.4983, 0.3259, 0.6627], ["O", 0.6206, 0.2708, 0.6861], ["O", 0.209, 0.3398, 0.9609], ["O", 0.7081, 0.8474, 0.962], ["O", 0.187, 0.5098, 0.9128], ["O", 0.0082, 0.9807, 0.867], ["O", 0.9668, 0.0872, 0.7497], ["O", 0.813, 0.1495, 0.9603], ["Hf", 0.8186, 0.0612, 0.7817], ["Hf", 0.3532, 0.5101, 0.9343], ["O", 0.0154, 0.1692, 0.9139], ["O", 0.8101, 0.216, 0.8021], ["Sc", 0.9229, 0.5282, 0.8729], ["O", 0.9893, 0.4849, 0.8005], ["O", 0.0476, 0.9313, 0.8011], ["O", 0.3557, 0.0847, 0.7731], ["O", 0.7947, 0.671, 0.639], ["Hf", 0.6313, 0.1446, 0.715], ["O", 0.1095, 0.8045, 0.6393], ["Sc", 0.7334, 0.5447, 0.725], ["O", 0.4231, 0.0331, 0.7178], ["Sc", 0.6773, 0.6678, 0.9402], ["O", 0.6945, 0.7386, 0.8517], ["O", 0.0251, 0.1779, 0.8003], ["O", 0.6511, 0.831, 0.6397], ["Sc", 0.5428, 0.3664, 0.8917], ["O", 0.488, 0.8031, 0.8579], ["O", 0.5102, 0.0287, 0.9583], ["Hf", 0.1657, 0.6623, 0.9349], ["O", 0.1711, 0.3231, 0.6413], ["O", 0.2107, 0.4709, 0.8061], ["O", 0.0133, 0.0351, 0.9612], ["O", 0.7164, 0.4461, 0.8619], ["O", 0.5268, 0.4954, 0.7497], ["Sc", 0.4997, 0.6603, 0.7682], ["O", 0.1736, 0.003, 0.9141], ["Hf", 0.9565, 0.7457, 0.7716], ["Sc", 0.1454, 0.1498, 0.6638], ["O", 0.6129, 0.3921, 0.8024], ["O", 0.7726, 0.1609, 0.7476], ["O", 0.8688, 0.5513, 0.7557], ["O", 0.3162, 0.1392, 0.9604], ["O", 0.3162, 0.6488, 0.6374], ["O", 0.2098, 0.8364, 0.9599], ["Hf", 0.1431, 0.1138, 0.7788], ["O", 0.8359, 0.3548, 0.9116], ["O", 0.3117, 0.2681, 0.8019], ["O", 0.7965, 0.8211, 0.6856], ["O", 0.8626, 0.575, 0.6892], ["O", 0.5035, 0.4838, 0.6387], ["Hf", 0.3482, 0.0071, 0.9336], ["O", 0.5056, 0.5907, 0.8097], ["O", 0.5041, 0.5351, 0.9628], ["O", 0.3305, 0.1757, 0.64], ["O", 0.5105, 0.1703, 0.9103], ["O", 0.0117, 0.5339, 0.9613], ["O", 0.4763, 0.4321, 0.8562], ["Hf", 0.482, 0.3032, 0.771], ["Sc", 0.217, 0.5021, 0.6629], ["Hf", 0.2697, 0.0693, 0.7211], ["O", 0.1561, 0.3325, 0.8539], ["Hf", 0.3008, 0.7898, 0.8637], ["O", 0.6758, 0.5111, 0.9165], ["Sc", 0.6112, 0.6572, 0.6644], ["Hf", 0.9069, 0.8668, 0.8341], ["O", 0.9988, 0.4765, 0.6427], ["Hf", 0.8285, 0.4071, 0.6674], ["Hf", 0.3251, 0.4082, 0.8289]]}, "definitions": "The barrier for holes is the channel's valence edge less the insulator's, and that for electrons is the insulator's conduction edge less the channel's. By our own rule, the glass's valence edge passes over one filled level for every 20 anions, which in oxides usually puts it 0.2 to 0.7 eV under the highest, and with nitrogen can put it further. Its conduction edge passes over up to as many empty levels that are spread over fewer than ten atoms.", "notes_on_the_results": {"known_limit": "Against 12 measured cases on GaN and SiC, ten of this method's conduction edges were within about 0.8 eV, as often high as low. MgO's was about 3 eV too low, and that of an oxide of Al and Ti 1.5 eV too high. So a change in the barrier for electrons between insulators was no better than predicting none. "}, "run_times": ["r²SCAN and HSE06 on the channel's crystal (4 atoms): 11 s on 16 vCPUs (Intel Xeon).", "melt, quench and vibrations of the glass with PET-MAD, 6 runs (98 atoms): 1,134 to 1,281 s each on 4 vCPUs (Intel Xeon).", "r²SCAN relaxation of the glass in the DFT code, 6 runs (98 atoms): 154 to 332 s each on 16 vCPUs (AMD EPYC, Intel Xeon).", "levels of the glass in the DFT code, once with HSE06 and twice with dielectric-dependent PBE0, 6 runs (98 atoms): 350 to 711 s each on 16 vCPUs (AMD EPYC, Intel Xeon).", "melt and quench of the insulator on the channel with PET-MAD, 10 runs (289 atoms): 847 to 1,602 s each on 16 vCPUs (AMD EPYC, Intel Xeon).", "r²SCAN relaxation of the stack in the DFT code, 10 runs (379 atoms): 498 to 1,521 s each on 16 vCPUs (AMD EPYC)."]}